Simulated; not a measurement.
{"formula": "LaRhIr2B2", "space_group": "Cmmm", "property": "Mössbauer parameters", "of": {"nucleus": "193Ir"}, "method": {"name": "r²SCAN", "program": "dft", "known_error": "These runs use's own PAW data, which differ from the ground state's."}, "notes": ["Spin–orbit coupling is left out, which can move the gradients at and beside Ir. In our tests it moved some heavy elements' by next to nothing, and Bi's in Bi₂Se₃ by over half.", "Where the asymmetry is near 1, the signs and Vzz's axis say little."], "values": {"sites": {"Ir": {"isomer_shift_mm_per_s": 0.17, "quadrupole_splitting_mm_per_s": -2.2, "Vzz_1e21_V_per_m2": -12.7, "asymmetry": 0.88, "Vzz_axis": "at 46° to its shortest bond (to B)"}}}, "structure": {"cell": {"a": 5.535, "b": 9.61, "c": 3.114}, "sites": [["La", "2a", 0, 0, 0], ["Rh", "2c", 0.5, 0, 0.5], ["Ir", "4f", 0.25, 0.25, 0.5], ["B", "4i", 0, 0.333, 0]], "relaxed_in": "r²SCAN", "starting_structure": "a guess, made by putting other elements into another crystal's structure, and relaxing or resizing it with learned potentials"}, "ground_state": {"method": "r²SCAN", "program": "dft", "energy_above_hull_meV_per_atom": 44, "magnetic_order": "none"}, "notes_on_the_results": {"notes": ["The parameters are for atoms at rest. Velocities are for the γ ray of 73 keV. The splitting has the sign of eQVzz, for the ground level's tabulated quadrupole moment Q of +751 mb (Stone, IAEA, INDC(NDS)-0833, 2021).", "By Löwdin's projections in the DFT code, Ir's d orbitals hold 7.83 electrons, and dxy + dx²−y² − (dxz + dyz)/2 − dz² is +0.25, with z along the axis of Vzz. These counts move charge from anions to cations, so they compare only between sites with like neighbours, and to about 0.03 electron. A positive imbalance makes Vzz more positive, but uneven p orbitals, which aren't counted, often outweigh it.", "The isomer shift is against Ir metal, from the density at the nucleus by a straight line that is fitted to the measured shifts of 7 sites. So few sites make the known error itself unsure, and five of them are complex ions, which we calculated in salts of our own choice."]}, "run_times": {"this_property": ["r²SCAN single point with electric field gradients (6 atoms, 4,860 k-points): 3.6 min on 4 vCPUs (Intel Xeon).", "r²SCAN single point with electric field gradients on a coarser k-mesh as a check (6 atoms, 2,448 k-points): 34 s on 4 vCPUs (Intel Xeon).", "r²SCAN single point (6 atoms, 1,080 k-points): 23 s on 4 vCPUs (AMD EPYC).", "Together these used 18 vCPU-minutes."]}}